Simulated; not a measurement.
{"formula": "WRh6Sn", "space_group": "P4/mmm", "property": "Mössbauer parameters", "of": {"nucleus": "119Sn"}, "method": {"name": "r²SCAN", "program": "dft", "known_error": "In our tests its isomer shifts missed 27 measured ones by 0.12 mm/s on average, and its splittings were typically a quarter off, and too large for tin(II)."}, "notes": ["The parameters are for atoms at rest. Velocities are for the γ ray of 23.87 keV. The splitting has the sign of eQVzz, for the excited level's tabulated quadrupole moment Q of −132 mb (Stone, IAEA, INDC(NDS)-0833, 2021).", "The isomer shift is against CaSnO₃ or SnO₂, from the density at the nucleus by a straight line that is fitted to the measured shifts of 27 sites. How well it ranks similar crystals hasn't been tested.", "Spin–orbit coupling is left out, which can move the gradients at and beside W and Sn. In our tests it moved some heavy elements' by next to nothing, and Bi's in Bi₂Se₃ by over half."], "values": {"sites": {"Sn": {"isomer_shift_mm_per_s": 1.47, "quadrupole_splitting_mm_per_s": -0.33, "Vzz_1e21_V_per_m2": 3.99, "asymmetry": 0, "Vzz_axis": "along c"}}}, "structure": {"cell": {"a": 3.873, "c": 7.783}, "sites": [["W", "1a", 0, 0, 0], ["Rh", "1c", 0.5, 0.5, 0], ["Rh", "1d", 0.5, 0.5, 0.5], ["Rh", "4i", 0, 0.5, 0.2363], ["Sn", "1b", 0, 0, 0.5]], "relaxed_in": "r²SCAN", "starting_structure": "a calculated one from the Alexandria database"}, "ground_state": {"method": "r²SCAN", "program": "dft", "energy_above_hull_meV_per_atom": 0, "magnetic_order": "none"}, "notes_on_the_results": {"notes": ["By Löwdin's projections, Sn's valence shell holds 1.37 s and 2.67 p electrons, of which the p orbital along the axis of Vzz holds 0.90 electrons, and the two across it 0.89 each on average. These counts move charge from anions to cations, so they compare only between sites with like neighbours, and to about 0.03 electron. In our tests an imbalance of under 0.2 electron followed the gradient poorly. In a few test crystals an s electron was worth about +3.6 mm/s of shift, and a p electron −0.4."]}, "run_times": {"this_property": ["r²SCAN single point with electric field gradients (8 atoms, 3,388 k-points): 17 s on 16 vCPUs (AMD EPYC).", "r²SCAN single point with electric field gradients (8 atoms, 1,568 k-points): 28 s on 4 vCPUs (AMD EPYC).", "r²SCAN single point (8 atoms, 810 k-points): 22 s on 4 vCPUs (AMD EPYC).", "Together these used 7.9 vCPU-minutes."]}}